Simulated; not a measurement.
{"formula": "CdIn2S4", "space_group": "Fd-3m", "property": "relaxed structure and ground state", "method": {"name": "r²SCAN+rVV10", "program": "dft", "in_general": "The crystal is relaxed with density functional theory in a plane-wave PAW code, using r²SCAN+rVV10, with spin. That is r²SCAN, a meta-GGA functional, with the nonlocal rVV10 term for dispersion forces. DFT starts from a learned potential's guess (PET-MAD or PET-OMat) where that lies near the starting structure, and from the starting structure too where the guess goes far. A few collinear magnetic orders are tried wherever a moment survives, and the relaxation keeps the starting symmetry unless such an order lowers it. All this is at 0 K, for perfectly ordered crystals, without zero-point energy, spin–orbit coupling or a Hubbard U.", "caveats": ["It is calculated as a normal spinel, with all the Cd on the tetrahedral sites. Real samples can be partly inverted."]}, "structure": {"origin_choice": 2, "cell": {"a": 10.872}, "sites": [["Cd", "8a", 0.125, 0.125, 0.125], ["In", "16d", 0.5, 0.5, 0.5], ["S", "32e", 0.2593, 0.2593, 0.2593]], "relaxed_in": "r²SCAN+rVV10", "starting_structure": "a measured one from the Crystallography Open Database", "before_relaxation": {"space_group": "Fd-3m", "origin_choice": 2, "cell": {"a": 10.797}, "sites": [["Cd", "8a", 0.125, 0.125, 0.125], ["In", "16d", 0.5, 0.5, 0.5], ["S", "32e", 0.261, 0.261, 0.261]]}}, "values": {"volume_Å3_per_atom": 22.95, "density_g_per_cm3": 4.86, "formation_energy_eV_per_atom": -0.819, "cohesive_energy_eV_per_atom": 3.52, "band_gap_eV": 1.81, "least_direct_gap_eV": 1.94, "magnetic_order": "none"}, "measured": ["Measured at an unlisted temperature: a = 10.797 Å (Hahn and Klingler, Zeitschrift für anorganische und allgemeine Chemie, 1950; COD 9012323). The relaxed volume is 2.1% larger. In the measured cell, the relaxed fractional coordinates put every atom within 0.04 Å of its measured place."], "notes_on_the_results": {"notes": ["Relaxed CdIn₂S₄: space group Fd-3m, 14 atoms in the primitive cell, 22.95 Å³ per atom, 4.86 g/cm³", "Neighbours: Cd has 4 S at 2.53 Å [CdS₄ tetrahedron]. In has 6 S at 2.62 Å [InS₆ octahedron, angles 86 to 94°]. S has 1 Cd at 2.53 Å and 3 In at 2.62 Å. The shortest In–In distance is 3.84 Å.", "Formation energy: −0.819 eV per atom, from hcp Cd (space group P6_3/mmc), fcc In (space group Fm-3m) and orthorhombic S₈ (space group Fddd).", "Magnetism: no moments survive from a start with parallel spins.", "Band gap (r²SCAN+rVV10): 1.81 eV, indirect, from a point near k = (0.59, 0.59, 0) to Γ. The least direct gap is 1.94 eV, at Γ. Here k is in the reciprocal axes of the conventional cell."]}, "run_times": {"this_calculation": ["r²SCAN+rVV10 single point, 2 runs (14 atoms): 8 s (5×5×5 k-mesh) and 18 s (3×3×3 k-mesh, spin-polarised) on 4 vCPUs (AMD EPYC).", "r²SCAN+rVV10 relaxation (14 atoms, 3×3×3 k-mesh, 4 steps): 20 s on 4 vCPUs (AMD EPYC).", "r²SCAN+rVV10 single point with band energies, 3 runs (14 atoms, 3×3×3 k-mesh): from 7 s (bands at 11 k-points) to 15 s (bands at 21 k-points) on 4 vCPUs, summing to 33 s.", "Together these used 5.3 vCPU-minutes."]}}